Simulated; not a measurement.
{"formula": "CsNpSF2", "space_group": "Cmcm", "property": "magnetic ground state among collinear orders", "method": {"name": "r²SCAN", "program": "dft", "known_error": "On compounds of Ce, Yb and the actinides in our tests, it told rightly whether a magnet has a net moment or is an antiferromagnet in 29 of 41, and gave moments to 30 of 43 that have no magnetic order."}, "notes": ["The moments are spins alone, and a site's is that within a sphere whose radius is about 0.4 of its atom's shortest bond.", "The values with spin–orbit coupling rest on a further run, with no atom moved and the spins started along c. All the others leave it out. A small change in an actinide's spin doesn't show that the coupling matters little.", "The polarisation is averaged over about 0.1 eV.", "A partly filled 5f shell has several states in r²SCAN, and a calculation can end in one that is up to 0.1 eV per atom above the lowest, with another gap and another ranking of the magnetic orders.", "The moments on neptunium are the spins alone, without the orbital moment, which opposes the spin and is usually as large or larger. The real moments on neptunium, and their order, may be quite different, or they may vanish.", "r²SCAN can give a metal moments that are too large, or that the real one lacks, and can choose the wrong order."], "caution": "Some of these results are doubtful; see the notes after them.", "values": {"magnetic_order": "ferromagnetic", "kind_of_order_is_decided_in_this_method": false, "net_moment_μB_per_formula_unit": 4.0, "magnetisation_T": 0.37, "site_moments_μB": {"Np": 3.26, "S": -0.05}, "spin_polarisation_at_fermi_level_percent": 100, "whole_band_gap_of_the_insulating_spin_eV": 3.03, "with_spin_orbit": {"sizes_of_spin_moments_μB": {"Np": 3.12}, "net_spin_moment_μB_per_formula_unit": 3.87}, "without_it_on_the_same_k_points": {"sizes_of_spin_moments_μB": {"Np": 3.26}, "net_spin_moment_μB_per_formula_unit": 4.0}, "list_of_orders": [{"order": "spins opposed in none of the Np–Np pairs at 4.03 Å, none at 5.73 Å and all at 7.91 Å", "energy_meV_per_magnetic_atom": 0.0}, {"order": "parallel spins", "energy_meV_per_magnetic_atom": 0}, {"order": "spins opposed in half of the Np–Np pairs at 4.03 Å, half at 5.73 Å and all at 7.91 Å", "energy_meV_per_magnetic_atom": 35}, {"order": "spins opposed in half of the Np–Np pairs at 4.03 Å, half at 5.73 Å and none at 7.91 Å", "energy_meV_per_magnetic_atom": 35}, {"order": "spins opposed in all of the Np–Np pairs at 4.03 Å, all at 5.73 Å and none at 7.91 Å", "energy_meV_per_magnetic_atom": 100}]}, "structure": {"cell": {"a": 4.075, "b": 15.292, "c": 8.059}, "sites": [["Cs", "4c", 0, 0.2668, 0.25], ["Np", "4a", 0, 0, 0], ["S", "4c", 0, 0.5155, 0.25], ["F", "8f", 0, 0.1449, 0.5376]], "relaxed_in": "r²SCAN", "starting_structure": "a calculated one from the Alexandria database"}, "ground_state": {"method": "r²SCAN", "program": "dft", "energy_above_hull_meV_per_atom": 45}, "notes_on_the_results": {"notes": ["By their coarse meshes of k-points, the list's energies can be several meV off.", "The magnetic order is undecided, since the lowest states are too close to rank with confidence. One of them has opposed spins and no net moment, and the values are for another. The pairs that S bridges at over 140° are Np–S–Np at 5.73 Å (171°).", "This is the lowest state found from nine collinear starts. The list's distances and energies, per Np, are from rougher runs with fewer k-points, on the structure relaxed from parallel spins. With the full k-points, and relaxed only where that promised a gain, the best other state lies within 0.1 meV per Np of it. The list leaves out further states, from +51 up. In the list, the states at +35 and +100 are metals.", "It is a half-metal, with its gap in the minority spin. r²SCAN puts the filled 5f levels of neptunium too high and the empty ones too low, which can close a gap, and then makes its magnetic order and spin polarisation unreliable. Such salts are usually insulators, so the real crystal may well have a gap.", "Spin–orbit coupling takes the ground state's density of states at the Fermi level from 0.03 to 0.06 per eV per atom."]}}